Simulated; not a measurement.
{"defect": "interstitial H", "place": "5.8 Å into the amorphous Al₂O₃ from interface 2, the lower (001) face of Ge under Al₂O₃", "stack": "Al₂O₃ on Ge(001)", "series": ["interstitial H in a stack of Al₂O₃ on Ge(001), by its depth at interface 2, the lower (001) face of Ge under Al₂O₃"], "model": "The clean cell has 242 atoms and is 11.4 × 11.4 Å in the plane. It repeats 17 Å of Ge and 13 Å of amorphous Al₂O₃, with no vacuum. The cell is a periodic stack of 17 Å of Ge(001), at its own r²SCAN lattice in the plane, and 13 Å of amorphous Al₂O₃, of about 3.1 g/cm³. The channel's two faces have 25 Ge–O and 4 Ge–H bonds, and 2 Ge–Ge between their own atoms. The film has just enough oxygen to close every shell. The learned potentials NEP89 and PET-MAD melted the film and cooled it over about 140 ps, with restraints that kept the faces' chosen bonds, the layers and a small dipole, and kept it from crystallising. It was chosen from several such quenches for a clean gap and a weak field in the channel, in r²SCAN. r²SCAN made and undid 12 defects in it, to let it settle, and relaxed its atoms and its period. A real interface has many local structures, and this is only one model. ", "method": "Plane-wave PAW DFT in our DFT code, with waves that fade out about a cutoff of 510 eV and end at 561, the one k-point (¼, ¼, ¼) and 0.01 eV of Gaussian smearing. The meta-GGA r²SCAN and the screened hybrid HSE06 each relaxed all the atoms, at a fixed lattice. The learned potential PET-MAD, which knows no charge, relaxed 100 starts near this site and proposed 32 forms. Rough neutral single points, and then the relaxed states' orbitals, suggested which charges could be stable with the Fermi level between about -1.6 and 2.5 eV on HSE06's scale below. No charge past ±4 was tried, nor past ±2 in a cell that differs from the clean one only by an O atom or an added H. r²SCAN relaxed the likeliest forms, and some that were built by rule, with the charge +1, 0 or −1. In each charge that it held, it also relaxed any new form among the lowest two that another learned potential found from those forms and 32 or more distortions. That search had two rounds, whose starts and forms are counted together, repeats included. The second had more and other distortions, and handed up to twice as many forms to r²SCAN. HSE06 relaxed the lowest of them and further starts, with the charge +1 or −1. Each charge's lowest state was then solved again, in every functional, with a free spin and a search for lower electronic states. A charge counts only if it stays at the defect. Its periodic images are removed by this study's own solution of Komsa and Pasquarello's model, with a Gaussian charge and a fitted dipole between layers of calculated permittivity, lined up at the far atoms. As a check, HSE06 relaxed each state again in a cell of twice the area, without that search. A layer's band edges are calculated apart, in the same functional on a k-mesh, and lined up by the potential at its inner atoms. They are the bulk material's, and lack a thin layer's confinement, though a monolayer's are those of the lone sheet. A crystal's have r²SCAN's shift from spin–orbit coupling, which nothing else has, and a glass's lie in the tails of its bands. No energy has vibrations or temperature.", "known_errors": "Against 10 measured levels of dangling bonds at Si and SiC under SiO₂, HSE06 was 0.58 eV off on average (28% of the gap). That failed our check, as it did no better between like cases than predicting no change. On Si its +1/0 levels were on average 0.31 eV too low (28%), and its 0/−1 levels 0.13 eV too high (12%). On SiC those of a C adatom over a second-layer C, which may not be the measured centre, were 2.01 eV too high (62%). Against 46 measured levels of main-group defects in bulk crystals, placed in the middle of such stacks' channels, HSE06 gave a value for 43, and was 0.13 eV off on average (7% of the gap). That missed our marks, but beat predicting no change between like cases. Against 24 measured levels of transition metals placed likewise, HSE06 was 0.18 eV off on average (13% of the gap). That passed our check. Against 9 measured levels in insulators, which are less surely assigned, HSE06 gave a value for 7, and was 0.54 eV off on average (8% of the insulator's calculated gap), mostly too low. That missed our marks, but beat predicting no change between like cases. Against 36 measured valence offsets at insulators, HSE06 was 0.73 eV off on average (36% of their size), mostly too low. That missed our marks, but beat predicting no change between like cases. HSE06's isotropic hyperfine couplings were a median of 22% from 9 measured ones. That missed our marks, but beat predicting no change between like cases. This stack's HSE06 barrier for holes from Ge into amorphous Al₂O₃, as a mean over its interfaces, is 0.90 eV (28%) under one laboratory's measurement. A 4×4 k-mesh moved r²SCAN's formation energies of seven defects by up to 0.03 eV (about 1%) in a stack on Si that is 12 Å wide, and a Si vacancy's by 0.18 eV (about 5%) in one of 11 Å. The search for forms had one round unless the method says two, and it can miss a lower one, above all in a glass. After one round, a harder search put some charge over 0.1 eV lower in r²SCAN in 18 of 70 random defects, by 0.55 eV on average (19% of those formation energies) and up to 1.3. After two, a third round did so in 8 of 50 others, by 0.47 eV on average (23% of those formation energies) and up to 1.0. A state with fewer than two unpaired electrons had our DFT code's light search for lower electronic states, and its standard one lowered none of 180 such states. In 139 defects, VASP's r²SCAN levels on the same structures differed by 0.02 eV on average (0.8% of the first layer's HSE06 gap).", "notes": ["In HSE06 these atoms have left their sites in the clean stack, by up to 1.5 Å: in charge +1, Al226. The energies and levels of such a charge include that rearrangement.", "The defect may have further levels in its own layer's wider gap, since a charge whose orbital lies in the bands of Ge can't be kept on it here.", "In charge −1 it lies 5.1 Å into the amorphous Al₂O₃ from interface 1, the upper (001) face of Ge under Al₂O₃.", "At a level outside the gap of Ge, one of the two charges would in time give its carrier to those bands. It stays at the defect here, since this thin cell's gap is wider or its own atoms hold it."], "conventions": "Edges, levels and orbitals count from each functional's own valence edge of Ge, where that layer comes nearest to the defect. A formation energy has the Fermi level there, and exchanges atoms with H₂ molecules. Atoms keep their numbers in the clean stack. The near atoms' places count from the defect's centre, with z across the layers. Each is at its periodic image nearest that, so a bond may cross the cell's edge. An IAO charge is an atom's charge in our DFT code's intrinsic atomic orbitals. A distortion includes any shift of whole layers against each other, which so small a cell can exaggerate.", "band_edges_eV": {"HSE06": {"Ge": {"valence": 0.0, "conduction": 0.67}, "amorphous Al₂O₃": {"valence": -2.27, "conduction": 3.17}}, "HISS": {"Ge": {"valence": 0.0, "conduction": 0.93}, "amorphous Al₂O₃": {"valence": -2.7, "conduction": 3.81}}, "TASK": {"Ge": {"valence": 0.0, "conduction": 0.73}, "amorphous Al₂O₃": {"valence": -1.79, "conduction": 4.33}}, "r²SCAN": {"Ge": {"valence": 0.0, "conduction": 0.26}, "amorphous Al₂O₃": {"valence": -1.65, "conduction": 2.72}}, "G₀W₀ from HSE06, in the bulk crystal, on HSE06's scale, with no like correction to the defect's levels": {"known_error": "G₀W₀'s edges aren't shown to be better than the hybrids'.", "Ge": {"valence": -0.51, "conduction": 0.27}}}, "lowest held charges as the Fermi level rises through the gap of Ge": {"HSE06": ["+1"], "HISS": ["+1"], "TASK": ["+1"], "r²SCAN": ["+1"]}, "charge_transition_levels": [{"charges": "+1/−1", "eV": {"HSE06": 1.74, "HISS": 1.97, "TASK": 1.53, "r²SCAN": 1.45}, "against Ge": {"over the conduction edge": ["HSE06", "HISS", "TASK", "r²SCAN"]}, "in_HSE06": {"both_charges_can_be_the_lowest": true, "mass_weighted_distortion_angstrom_root_u": 16.1, "note": "The two charges differ in their bonds, so the distortion and any relaxation energy include that rebonding, which may have a barrier.", "from the edges of Ge, eV": {"over_valence": 1.74, "under_conduction": -1.07}, "from the edges of amorphous Al₂O₃, eV": {"over_valence": 4.01, "under_conduction": 1.43}, "eV in a cell of twice the area": 1.69}}], "charge_states": [{"charge": "+1", "formation_energy_eV": {"HSE06": -1.21, "HISS": -1.4, "r²SCAN": -0.89}, "in_HSE06": {"net_spin_moment_mu_B": 0, "atoms": [{"atom": "H243", "bonds_angstrom": {"O210": 1.015}, "iao_charge": 0.4}, {"atom": "O121", "bonds_angstrom": {"Al195": 1.731, "Al136": 1.818, "Al226": 1.921}, "bond_angles_degrees": [102.5, 121.4, 135.8], "iao_charge": -0.9, "iao_charge_in_the_clean_stack": -0.89}, {"atom": "Al218", "bonds_angstrom": {"O181": 1.688, "O173": 1.7, "O113": 1.759, "O145": 1.848}, "bond_angles_degrees": [82.6, 107.7, 109.9, 115.0, 117.5, 118.8], "iao_charge": 1.3, "iao_charge_in_the_clean_stack": 1.28}, {"atom": "O128", "bonds_angstrom": {"Al171": 1.7, "Al240": 1.743}, "bond_angles_degrees": [119.4], "iao_charge": -0.94, "iao_charge_in_the_clean_stack": -0.87}, {"atom": "Al226", "bonds_angstrom": {"O210": 1.827, "O142": 1.839, "O221": 1.869, "O145": 1.909, "O121": 1.921}, "iao_charge": 1.33, "iao_charge_in_the_clean_stack": 1.36}, {"atom": "O137", "bonds_angstrom": {"Al197": 1.704, "Al158": 1.714}, "bond_angles_degrees": [126.1], "iao_charge": -0.97, "iao_charge_in_the_clean_stack": -0.93}, {"atom": "Al183", "bonds_angstrom": {"O149": 1.754, "O221": 1.874, "O166": 1.901, "O108": 2.042}, "bond_angles_degrees": [97.0, 99.0, 99.2, 108.6, 117.7, 129.8], "iao_charge": 1.35, "iao_charge_in_the_clean_stack": 1.36}], "new_bonds_angstrom": {"O121–Al226": 1.92, "O145–Al226": 1.91, "O166–Al183": 1.9, "O210–H243": 1.02}, "broken_bonds_angstrom": {"O121–Al218": 3.04, "O128–Al226": 3.57, "O137–Al183": 2.9}, "largest_move_of_a_host_atom_angstrom": {"within 5 Å": 1.51, "beyond": 0.37}, "included_correction_for_periodic_images_eV": 0.06, "near_atoms_angstrom": {"H243": [0.0, 0.0, 0.0], "O210": [0.77, 0.58, 0.32], "O228": [-1.4, -0.51, -0.54], "Al185": [0.58, 2.19, -0.46], "Al226": [1.23, 0.47, 2.08], "Al150": [-2.45, -1.17, 0.61], "O225": [0.23, 1.92, -2.17], "Al238": [-1.85, -0.52, -2.21], "O221": [0.5, -1.12, 2.75], "O192": [-0.7, 3.0, 0.51], "O193": [-0.3, -0.52, -3.07], "O230": [-2.53, -0.01, 1.96], "O145": [-0.27, 1.31, 2.91], "Al144": [1.28, 0.39, -2.94], "O128": [2.06, -2.5, 0.29], "Al158": [-1.23, -0.41, 3.26], "O121": [1.63, 2.34, 2.11], "Al136": [-0.02, 3.1, 2.21], "Al171": [1.05, -3.67, -0.42], "O142": [3.0, 0.09, 2.4], "Al183": [0.87, -2.9, 3.2], "Al240": [3.76, -2.51, -0.08], "O137": [-1.79, -1.93, 3.83], "O149": [-0.43, -3.91, 2.6], "Al195": [3.25, 2.92, 1.91], "Al218": [0.28, 1.42, 4.68], "Al197": [-2.32, -3.23, 2.86], "O113": [-1.08, 0.33, 4.93], "O181": [1.83, 0.77, 4.83], "O166": [2.3, -4.02, 2.66], "O173": [-0.08, 2.89, 5.45], "O108": [0.78, -3.41, 5.18]}}, "change of HSE06's formation energy in a cell of twice the area, eV": 0.05, "higher_forms_without_the_electronic_search": {"r²SCAN": [{"eV_higher": 0.13, "net_spin_moment_mu_B": 0, "new_bonds_angstrom": {"O228–H243": 1.04}}, {"eV_higher": 0.17, "net_spin_moment_mu_B": 0, "new_bonds_angstrom": {"O210–H243": 1.07}}, {"eV_higher": 0.23, "net_spin_moment_mu_B": 0, "new_bonds_angstrom": {"O121–H243": 0.99}, "broken_bonds_angstrom": {"O121–Al218": 2.88}}, {"eV_higher": 0.73, "net_spin_moment_mu_B": 0, "new_bonds_angstrom": {"O210–H243": 1.0}}, {"eV_higher": 0.78, "net_spin_moment_mu_B": 0, "new_bonds_angstrom": {"O124–Al180": 2.19, "O125–H243": 1.0}, "broken_bonds_angstrom": {"Al123–O125": 2.66}}, {"eV_higher": 0.86, "net_spin_moment_mu_B": 0, "new_bonds_angstrom": {"O119–H243": 1.02}, "broken_bonds_angstrom": {"O119–Al144": 2.67}}]}}, {"charge": "−1", "formation_energy_eV": {"HSE06": 2.26, "HISS": 2.53, "r²SCAN": 2.02}, "in_HSE06": {"net_spin_moment_mu_B": 0, "atoms": [{"atom": "H243", "bonds_angstrom": {"Al175": 1.821, "Al144": 1.829}, "bond_angles_degrees": [86.5], "iao_charge": -0.24}, {"atom": "O119", "bonds_angstrom": {"Al122": 1.688, "Al123": 1.695}, "bond_angles_degrees": [126.0], "iao_charge": -0.95, "iao_charge_in_the_clean_stack": -0.91}, {"atom": "Al144", "bonds_angstrom": {"O227": 1.742, "O202": 1.814, "H243": 1.829, "O236": 1.835, "O193": 1.917}, "iao_charge": 1.29, "iao_charge_in_the_clean_stack": 1.36}, {"atom": "O225", "bonds_angstrom": {"Al179": 1.716, "Al185": 1.727}, "bond_angles_degrees": [124.4], "iao_charge": -0.94, "iao_charge_in_the_clean_stack": -0.89}], "new_bonds_angstrom": {"Al133–O193": 1.87, "Al144–O236": 1.84, "Al144–H243": 1.83, "Al175–H243": 1.82}, "broken_bonds_angstrom": {"O119–Al144": 3.34, "Al144–O225": 3.06}, "largest_move_of_a_host_atom_angstrom": {"within 5 Å": 1.16, "beyond": 0.4}, "included_correction_for_periodic_images_eV": 0.07, "near_atoms_angstrom": {"O210": [1.13, 0.55, 0.31], "O228": [-1.56, -0.41, -0.7], "Al185": [0.52, 1.95, -0.46], "Al226": [1.62, -0.74, 1.28], "Al150": [-2.48, -1.14, 0.49], "H243": [0.05, -1.55, -2.32], "O225": [-0.15, 1.96, -2.05], "O221": [0.5, -1.2, 2.58], "O192": [-0.68, 2.95, 0.54], "Al238": [-1.94, -0.45, -2.35], "O128": [2.01, -2.31, 0.34], "O230": [-2.57, -0.08, 1.92], "O145": [-0.52, 1.45, 2.84], "Al158": [-1.12, -0.23, 3.1], "Al144": [0.94, -0.49, -3.52], "O202": [2.44, -1.0, -2.62], "O193": [-0.92, -0.25, -3.89], "O119": [3.14, 1.54, -2.03], "O121": [1.61, 2.55, 2.86], "Al122": [3.75, -0.03, -1.93], "Al175": [-0.75, -2.31, -3.77], "Al179": [-0.3, 3.36, -3.03], "Al123": [3.51, 2.82, -0.98], "O236": [0.94, -2.11, -4.38], "O227": [1.73, 0.48, -4.73]}}, "change of HSE06's formation energy in a cell of twice the area, eV": -0.04, "higher_forms_without_the_electronic_search": {"r²SCAN": [{"eV_higher": 0.34, "net_spin_moment_mu_B": 0, "new_bonds_angstrom": {"Al171–H243": 1.77, "Al226–H243": 1.93}}, {"eV_higher": 0.67, "net_spin_moment_mu_B": 0, "new_bonds_angstrom": {"O164–Al226": 2.26, "Al177–H243": 1.67, "Al180–H243": 1.68}}, {"eV_higher": 0.99, "net_spin_moment_mu_B": 0, "new_bonds_angstrom": {"Al144–H243": 1.61, "Al185–H243": 1.79}, "broken_bonds_angstrom": {"O98–Al156": 2.42}}, {"eV_higher": 1.6, "net_spin_moment_mu_B": 0, "new_bonds_angstrom": {"O164–Al177": 2.04, "Al180–H243": 1.75, "Al226–H243": 1.66}}]}}], "charges_tried_and_not_held": {"r²SCAN": {"0": "an electron lay in the stack's own empty states, wholly or in part"}}, "agreement_of_the_functionals": {"formation_energies_of_one_sign": "2 of 2"}, "run_times": ["r²SCAN relaxation in our DFT code, 19 runs (242 to 243 atoms): 102 to 1,411 s each on 16 vCPUs (AMD EPYC, AMD EPYC 9755, Intel Xeon, Intel Xeon 6975P-C).", "search of the defect's forms with the learned potential PET-MAD, 2 runs (243 atoms): 329 to 795 s each on 16 vCPUs (AMD EPYC).", "r²SCAN single point with a search for lower states in our DFT code (242 atoms): 150 s on 16 vCPUs (AMD EPYC).", "r²SCAN rough single points on the proposed forms in our DFT code, 8 runs (243 atoms): 179 to 688 s each on 16 vCPUs (AMD EPYC, Intel Xeon, Intel Xeon 6975P-C).", "relaxations with a learned potential, and not DFT, 4 runs (243 atoms): 6 to 20 s each on one shared H100.", "r²SCAN single point with a search for lower states in our DFT code, 2 runs (243 atoms): 13 to 18 s each on one H100.", "r²SCAN relaxation in our DFT code, 14 runs (242 to 243 atoms): 12 to 41 s each on one H100.", "HSE06 relaxation in our DFT code (242 atoms): 231 s on 32 vCPUs (AMD EPYC).", "HSE06 single point with a search for lower states in our DFT code, 3 runs (242 to 243 atoms): 45 to 57 s each on one H100.", "HSE06 relaxation in our DFT code, 4 runs (243 to 484 atoms): 17 to 52 s each on one H100.", "HISS single point with a search for lower states in our DFT code, 2 runs (243 atoms): 851 to 987 s each on 32 vCPUs (AMD EPYC).", "HISS single point with a search for lower states in our DFT code (242 atoms): 83 s on one H200.", "TASK single point with a search for lower states in our DFT code, 3 runs (242 to 243 atoms): 160 to 389 s each on 16 vCPUs (AMD EPYC, Intel Xeon).", "HSE06 relaxation in our DFT code, 2 runs (485 atoms): 908 to 3,569 s each on 60 vCPUs (AMD EPYC, Intel Xeon)."]}